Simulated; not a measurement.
{"formula": "ErRh2Si2", "space_group": "I4/mmm", "property": "relaxed structure and formation energy", "method": {"name": "r²SCAN", "program": "our DFT code", "known_error": "On compounds of trivalent lanthanides with 4f in the core in our tests, it missed measured volumes by 1.5% and five formation enthalpies by 0.1 eV per atom on average. Its competing phases and elements may have used one too. Put on one zero, their energies agreed within 0.13 meV per atom in nine of ten, but about one magnetic run in fifty ended in another state."}, "notes": ["A learned potential took the relaxation's first steps, and DFT finished it. No distortion of lower symmetry was looked for, except any that an order of spins or orbitals brings, so the crystal may be unstable against one.", "The hull is built from a list of measured and predicted phases of these elements, in the same method. Most of those were relaxed by a learned potential and then loosely by DFT, which in a few left the potential's cell as it was.", "The states at the Fermi level are averaged over about 0.1 eV.", "Our list of phases has no other structure of this formula, so none was compared.", "Er is calculated as trivalent, with its 4f electrons held in the core, so their moment and levels are left out. Its PAW file is pslibrary's, regenerated with an added f projector that was set by agreement with VASP."], "structure": {"cell": {"a": 4.022, "c": 9.894}, "sites": [["Er", "2a", 0, 0, 0], ["Rh", "4d", 0, 0.5, 0.25], ["Si", "4e", 0, 0, 0.3785]], "relaxed_in": "r²SCAN", "before_relaxation": {"source": "a calculated one from the Materials Project", "space_group": "I4/mmm", "cell": {"a": 4.023, "c": 9.901}, "sites": [["Er", "2a", 0, 0, 0], ["Rh", "4d", 0, 0.5, 0.25], ["Si", "4e", 0, 0, 0.3787]]}}, "values": {"formation_energy_eV_per_atom": -1.191, "energy_above_hull_meV_per_atom": 0, "band_gap_eV": 0.0, "states_at_fermi_level_per_eV_per_atom": 0.42, "unenhanced_sommerfeld_coefficient_mJ_per_K2_per_mol_of_atoms": 1.0, "density_g_per_cm3": 8.91, "volume_Å3_per_atom": 16.0, "magnetic_order_without_4f_moments": "none", "dimensions_of_bonding": 3, "is_polar": false, "nearest_neighbours_Å": {"Rh–Si": 2.38, "Er–Si": 3.09}, "neighbours": {"Er": "8 Si at 3.09 Å and 8 Rh at 3.19 Å", "Rh": "4 Si at 2.38 Å, 4 Rh at 2.84 Å and 4 Er at 3.19 Å", "Si": "4 Rh at 2.38 Å, 1 Si at 2.40 Å and 4 Er at 3.09 Å"}, "lowest_mixture_of_other_formulas": [{"formula": "Er2Rh3Si5", "space_group": "Ibam", "share_of_atoms": 0.364, "formation_energy_eV_per_atom": -1.016, "structure_is_from": "the Materials Project"}, {"formula": "ErRh3Si2", "space_group": "Imma", "share_of_atoms": 0.327, "formation_energy_eV_per_atom": -1.133, "structure_is_from": "the Materials Project"}, {"formula": "Er4Rh7Si6", "space_group": "Im-3m", "share_of_atoms": 0.309, "formation_energy_eV_per_atom": -1.129, "structure_is_by_analogy": true}], "energy_above_that_mixture_meV_per_atom": -102}, "measured": ["The measured magnetic order of its Er atoms is antiferromagnetic, with k = (0, 0, 1), at 4.2 K, by neutron diffraction, on a polycrystal (Szytuła et al., Solid State Communications, 1984). The calculation holds the 4f electrons of Er in the core, and so leaves out their moments.", "The measured ordered moment of its Er atoms is 7.74 ± 0.27 μB, at 4.2 K, by neutron diffraction, on a polycrystal (Szytuła et al., Solid State Communications, 1984). The calculation holds the 4f electrons of Er in the core, and so leaves out their moments.", "The measured Néel temperature of its Er atoms is 12.8 K, by vibrating-sample magnetometry, on a polycrystal (Szytuła et al., Solid State Communications, 1984). The calculation holds the 4f electrons of Er in the core, and so leaves out their moments.", "The measured direction of the moments of its Er atoms is in the basal plane, at 4.2 K, by neutron diffraction, on a polycrystal (Szytuła et al., Solid State Communications, 1984). The calculation holds the 4f electrons of Er in the core, and so leaves out their moments.", "The measured effective moment of the f ion is 9.45 μB, fitted above 12.8 K, from the magnetic susceptibility, on a polycrystal (Szytuła et al., Solid State Communications, 1984).", "A real order can be non-collinear, or repeat over a longer distance than any of the few arrangements that are calculated.", "An ordered moment that is measured by neutrons includes the orbital part, and in an antiferromagnet is lowered by zero-point fluctuations of the spins, while a calculated one is the spin within a sphere."], "notes_on_the_results": {"notes": ["The formation energy is relative to hcp Er (with weak ferromagnetic 5d moments in r²SCAN; another order or stacking of that metal may lie slightly lower), fcc Rh and diamond Si.", "The relaxed crystal is itself among the listed phases, one from the Materials Project, and the Materials Project or the COD lists a sample in its space group.", "Formation energies here have false steps from one lanthanide to the next. The energy above the hull mostly cancels these steps. These calculations overstate the lanthanides' contraction. In our r²SCAN tests against measured cells, insulators' volumes were typically 2% too large with Pr or Nd and 1 to 2% too small with Dy to Tm, against 0.5% too large with Y, La or Lu.", "No lower state came from starting with parallel spins."]}, "run_times": {"relaxation_and_ground_state": ["The learned potential PET-OMat, first guess at the structure, which DFT may not use (5 atoms): 11 s on 4 vCPUs (AMD EPYC).", "Our DFT code, r²SCAN single point, 5 runs (5 atoms): from 5 s (400 k-points, light settings) to 9 s (1,125 k-points) on 4 vCPUs (AMD EPYC), summing to 36 s.", "Our DFT code, r²SCAN relaxation, 2 runs (5 atoms): 8 s (1,125 k-points, 4 steps) and 11 s (512 k-points, 5 steps) on 4 vCPUs (AMD EPYC).", "Our DFT code, r²SCAN single point with band energies (5 atoms, 576 k-points, bands at 284 k-points): 9 s on 4 vCPUs (AMD EPYC).", "Together these used 5.0 vCPU-minutes."]}}